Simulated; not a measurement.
{"formula": "CsGaBiH", "space_group": "P3m1", "property": "refractive index and optical absorption", "method": {"name": "r²SCAN+rVV10 by independent particles, moved to HSE06's gap, without excitons, local fields, phonons or spin–orbit coupling", "program": "dft"}, "notes": ["The remaining notes are on the crystal's structure and ground state.", "Without spin–orbit coupling, the gap in r²SCAN+rVV10 of a compound of Pb, Bi or Po can be far wider than the real one, as it is in PbTe and Bi₂Te₃.", "With spin–orbit coupling a gap in r²SCAN+rVV10 is usually too narrow, so it needn't be nearer the real one than the gap without."], "caution": "Some of these results are doubtful; see the notes after them.", "values": {"refractive_index_at_589_nm": null, "onset_of_direct_absorption_at_1_per_μm_eV": null}, "structure": {"cell": {"a": 4.538, "c": 6.562}, "sites": [["Cs", "1a", 0, 0, 0], ["Ga", "1b", "1/3", "2/3", 0.4065], ["Bi", "1c", "2/3", "1/3", 0.5492], ["H", "1b", "1/3", "2/3", 0.1589]], "relaxed_in": "r²SCAN+rVV10", "starting_structure": "a calculated one from the Alexandria database"}, "ground_state": {"method": "r²SCAN+rVV10", "program": "dft", "energy_above_hull_meV_per_atom": 0, "magnetic_order": "none"}, "notes_on_the_results": {"notes": ["The unshifted direct gap is under 0.15 eV. The dipoles grow as one over that gap, and a shift doesn't shrink them, so the absorption near the edge can be far too high. So none of the figures in these notes is given as a value.", "Optical spectrum by independent particles, in the DFT code with r²SCAN+rVV10, without excitons, local fields, phonons or spin–orbit coupling. Every transition is moved up by 0.23 eV, which makes the least direct gap 0.34 eV, as in HSE06. That is also its band gap.", "The transition across r²SCAN+rVV10's least direct gap, at A, is allowed: its Kane energy 2|p|²/m is 10.48 eV, as a mean over polarisations (16 across c and 0.00 along c). That is summed over the 2 transitions within about 0.03 eV of the lowest.", "Averaged over polarisations, absorption reaches 1 per μm (10⁴ cm⁻¹) at 0.34 eV, which is 0.01 eV above the band gap of 0.34 eV, and 10 per μm at 0.93 eV. At 589 nm (2.10 eV) it is 13 per μm.", "Some polarisation reaches 1 per μm at 0.34 eV, and at 1.96 eV all of them do, a spread of 1.62 eV. By axis, it is first reached at 0.34 eV across c and 1.96 eV along c.", "Up to 7 eV, the mean ε₂, smoothed by 0.1 eV, has peaks of 6.5 at 0.9 eV, 12 at 3.5 eV and 6.4 at 5.7 eV.", "With the ions held, the mean permittivity is 13.86 in the static limit, for a long-wave index of 3.72 and a birefringence of 1.766. At 589 nm the mean refractive index is 3.09 (3.29 across c and 2.70 along c), with a birefringence of 0.584. That photon's energy lies above the direct gap, so the index there is the real part of a complex one, and can change fast with the wavelength. The mean index rises by 0.5387 from 656 to 486 nm, for an Abbe number of 3.9, which doesn't count, since the crystal absorbs at or near those wavelengths.", "Sunlight (AM1.5G) offers 68.2 mA/cm² above the band gap of 0.34 eV, of which a film 500 nm thick on a mirror, with no reflection at its front, absorbs 67.8. With only the radiative loss of a perfect absorber with that gap, the film's efficiency would be 6.7%.", "The shift exceeds the gap that it corrects, so the strength of the absorption near the edge is uncertain. With Bi, spin–orbit coupling could lower the edge by anything from almost nothing to about 1.2 eV, and no value from this spectrum is corrected for that. If p, d or f levels of Bi form a band edge, spin–orbit coupling mixes them, which can shrink the spread between polarisations."], "on_the_method": {"known_error": "Our tests don't cover a spectrum that fails its checks."}}, "run_times": {"this_property": ["HSE06 single point (4 atoms, 144 k-points): 7 s on 16 vCPUs (Intel Xeon).", "HSE06 single point with band energies, 2 runs (4 atoms, 144 k-points, bands at 4 k-points): 9 to 11 s each on 16 vCPUs (AMD EPYC).", "r²SCAN+rVV10 single point with independent-particle optics (4 atoms, 288 k-points, 41 bands, k·p interpolation between the k-points): 20 s on 4 vCPUs (Intel Xeon).", "r²SCAN+rVV10 single point with independent-particle optics (4 atoms, 288 k-points, 1 k-point for the optics, 6 empty bands): 12 s on 4 vCPUs (Intel Xeon).", "Together these used 9.3 vCPU-minutes."]}}